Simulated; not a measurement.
{"formula": "Y2Au2GeSi", "space_group": "P-6m2", "property": "plasma frequency and Fermi velocity", "method": {"name": "r²SCAN", "program": "The DFT code and BoltzTraP2 26.3.1", "known_error": "In our tests on 28 metals, its plasma frequencies missed the measured ones by 13% in the median and were mostly too high, most of all in the magnets Fe and FeSn, at 1.7 and 2.6 times the measured."}, "notes": ["BoltzTraP2 interpolated the bands from 2028 irreducible k-points. The sums over the Fermi surface are at 300 K, without spin–orbit coupling. The plasma frequency is Drude's, unscreened. All electrons are taken to have one mean free path λ, which isn't calculated. Correlations that make electrons heavier are left out."], "structure": {"cell": {"a": 4.31, "c": 7.833}, "sites": [["Y", "2g", 0, 0, 0.2484], ["Au", "1c", "1/3", "2/3", 0], ["Au", "1f", "2/3", "1/3", 0.5], ["Ge", "1d", "1/3", "2/3", 0.5], ["Si", "1e", "2/3", "1/3", 0]], "relaxed_in": "r²SCAN", "starting_structure": "a calculated one from the Open Quantum Materials Database"}, "values": {"plasma_frequency_eV": 3.09, "rms_fermi_velocity_1e5_m_per_s": 4.38, "resistivity_times_mean_free_path_1e-16_ohm_m2": 27.4, "lowest_plasma_frequency_eV": 2.72, "highest_plasma_frequency_eV": 3.26, "resistivity_times_mean_free_path_along_best_axis_1e-16_ohm_m2": 22.8, "resistivity_times_mean_free_path_along_worst_axis_1e-16_ohm_m2": 30.4}, "ground_state": {"method": "r²SCAN", "program": "dft", "energy_above_hull_meV_per_atom": 18, "magnetic_order": "none"}, "notes_on_the_results": {"notes": ["The plasma frequency is 3.26 eV in the ab plane and 2.72 along c, with a root mean square of 3.09. On their own k-mesh, these sums have 0.40 states per eV and atom at the Fermi level.", "The resistivity times λ is 30.4 × 10⁻¹⁶ Ω m² in the ab plane and 22.8 along c, with a harmonic mean of 27.4."]}, "run_times": {"this_property": ["r²SCAN single point with band energies, 2 runs (6 atoms, 405 k-points): 14 s (bands at 64 k-points) and 19 s (bands at 135 k-points) on 4 vCPUs (Intel Xeon).", "r²SCAN single point with band energies, 7 runs (6 atoms, 405 k-points): from 9 s (bands at 320 k-points) to 23 s (bands at 2,028 k-points) on 16 vCPUs, summing to 95 s.", "BoltzTraP2, band interpolation and Boltzmann transport, 5 runs (6 atoms, 6 bands): from 7 s (135 irreducible k-points) to 43 s (2,028 irreducible k-points) on 4 vCPUs (AMD EPYC), summing to 83 s.", "Together these used 33 vCPU-minutes."]}}